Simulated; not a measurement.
{"formula": "Li3CrO4", "space_group": "P2_12_12_1", "property": "Bader charges", "method": {"name": "r²SCAN+U (U = 1 eV on Cr), with Bader's analysis of the density", "program": "our DFT code", "known_error": "In our tests on over 100 crystals, our DFT code's and VASP's mean charges of an element differed by 0.01 e in the median, and by about 0.3 e at most, in perchlorates, where our DFT code's match a calculation with all the electrons."}, "notes": ["A Bader charge is not an oxidation state: in a salt it's usually smaller, and in an alloy it also counts how the atoms share the space.", "Our own script averages the atoms' charges, and gives any maximum of the density on a bond between two like atoms of a non-metal or metalloid to those atoms.", "The remaining notes are on the crystal's structure and ground state.", "r²SCAN+U can choose the wrong magnetic order, or give one to a crystal that really has none.", "With a U, an order of the d orbitals can distort a crystal far more than it really does."], "caution": "The crystal's structure or ground state is in some doubt; see the notes after the results.", "structure": {"cell": {"a": 5.026, "b": 6.281, "c": 10.775}, "sites": [["Li", "4a", 0.1872, 0.2465, 0.4156], ["Li", "4a", 0.1926, 0.754, 0.4168], ["Li", "4a", 0.1973, 0.0034, 0.172], ["Cr", "4a", 0.1847, 0.4974, 0.6637], ["O", "4a", 0.1548, 0.9981, 0.8375], ["O", "4a", 0.1993, 0.2818, 0.0896], ["O", "4a", 0.2043, 0.4972, 0.3122], ["O", "4a", 0.2146, 0.7256, 0.0879]], "relaxed_in": "r²SCAN+U (U = 1 eV on Cr)", "starting_structure": "a calculated one from the Materials Cloud three-dimensional crystals database, as copied in the data set Massive Atomic Diversity"}, "values": {"mean_charges_e": {"Li": 0.9, "Cr": 2.11, "O": -1.2}, "mean_basin_volumes_Å3": {"Li": 3.1, "Cr": 7.5, "O": 17.1}}, "ground_state": {"method": "r²SCAN+U", "program": "our DFT code", "energy_above_hull_meV_per_atom": 6, "magnetic_order": "ferromagnetic"}, "notes_on_the_results": {"notes": ["The remaining notes are on the crystal's structure and ground state.", "The crystal's relaxation began in space group Pnma with 32 atoms in the primitive cell, and didn't keep that symmetry.", "The crystal lies 6 meV per atom above another structure of this formula, one from the Materials Project in space group Pmn2_1.", "In our tests on oxides of tetravalent or pentavalent Cr, so narrow a gap in r²SCAN with a U was typically a quarter of HSE06's. So it may be several times too narrow, though the only one that we could set against measurement was too wide."]}, "run_times": {"this_property": ["Our DFT code, r²SCAN+U single point with Bader charges (32 atoms, 144 k-points, spin-polarised): 67 s on 16 vCPUs (AMD EPYC)."]}}